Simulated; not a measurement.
{"series": "Exchange of hydroxide, oxide or water for NO₃⁻, and a proton, to give M(V) with 1 × nitrate, at a net charge of 0", "what_changes": "the element M", "about": "These values are gathered from the members' own records, and the series may have further members that aren't given here. A pair of members is compared in the methods that have both. The methods disagree on it if two put it in opposite orders, each by more than any stated margin, and it's otherwise too close to tell if one is within that margin. Signs are counted likewise. A percentage is null where the mean size is within the margin. Agreement between methods doesn't show that they're right.", "quantities": [{"quantity": "log₁₀ K of exchange, with 12 outer waters", "methods_and_checks": ["Single points in def2-TZVPD and SMD water, with any CCSD(T) in a local approximation (DLPNO) and near its basis limit, on B3LYP-D4's structures and vibrations of the lowest forms that a learned potential proposed, at 25 °C. Any CCSD(T) has ωB97M-V's outer waters. All methods share their arrangements, which scatter by about 6 kJ/mol a solute, so small differences between members may be chance. We found too few measured constants of this sort to check it. As a rough guide, this is the check of our binding constants. Against 553 binding constants that were measured, or follow from measured constants, ωB97M-V's values with 12 outer waters were 2.5 powers of ten off on average (50% of their mean size), with a mean error of +1.8.", {"for": ["Nb", "Ta"], "about": "The local approximation can err more for a metal's oxo ions than for other species. On seven such reactions it was within 0.04 eV of canonical CCSD(T) for four, and off by 1.0, 2.2 and 2.3 powers of ten for the rest, the last being for HMnO₄'s pKa with no outer waters, which it puts at −2.0 against the canonical −4.3 (about 50% off)."}], "members": [{"member": "Nb", "note": "[NbO(OH)₃(H₂O)₂] + NO₃⁻ + H⁺ ⇌ [NbO(NO₃)(OH)₂(H₂O)₂] + H₂O.", "ωB97M-V": 2.3, "PBE0-D3(BJ)": 2.6, "r²SCAN-D4": 1.1, "CCSD(T)": 2.8}, {"member": "Mo", "note": "[MoO(OH)₃(H₂O)] + NO₃⁻ + H⁺ ⇌ [MoO(NO₃)(OH)₂(H₂O)₂].", "ωB97M-V": 0.5, "PBE0-D3(BJ)": -2.2}, {"member": "Ta", "note": "[TaO(OH)₃(H₂O)₂] + NO₃⁻ + H⁺ ⇌ [Ta(NO₃)(OH)₄(H₂O)] + H₂O.", "ωB97M-V": 2.5, "PBE0-D3(BJ)": 2.5, "r²SCAN-D4": 2.6}]}, {"quantity": "log₁₀ K of exchange, with no outer waters", "methods_and_checks": ["Single points in def2-TZVPD and SMD water, with any CCSD(T) in a local approximation (DLPNO) and near its basis limit, on B3LYP-D4's structures and vibrations of the lowest forms that a learned potential proposed, at 25 °C. Each species' form was chosen by ωB97M-V, allowing for outer waters, and so needn't be its lowest without them, or in another method. We found too few measured constants of this sort to check it. As a rough guide, this is the check of our binding constants. Against 553 binding constants that were measured, or follow from measured constants, ωB97M-V's values with no outer waters were 9.3 powers of ten off on average (185% of their mean size), with a mean error of +9.3.", {"for": ["Nb", "Ta"], "about": "The local approximation can err more for a metal's oxo ions than for other species. On seven such reactions it was within 0.04 eV of canonical CCSD(T) for four, and off by 1.0, 2.2 and 2.3 powers of ten for the rest, the last being for HMnO₄'s pKa with no outer waters, which it puts at −2.0 against the canonical −4.3 (about 50% off)."}], "members": [{"member": "Nb", "note": "[NbO(OH)₃(H₂O)₂] + NO₃⁻ + H⁺ ⇌ [NbO(NO₃)(OH)₂(H₂O)₂] + H₂O.", "ωB97M-V": -0.1, "PBE0-D3(BJ)": 2.4, "r²SCAN-D4": 1.5, "LC-ωPBE-D3(BJ)": 2.3, "CCSD(T)": 2.0}, {"member": "Mo", "note": "[MoO(OH)₃(H₂O)] + NO₃⁻ + H⁺ ⇌ [MoO(NO₃)(OH)₂(H₂O)₂].", "ωB97M-V": -1.8, "PBE0-D3(BJ)": -0.7, "r²SCAN-D4": 0.1, "LC-ωPBE-D3(BJ)": -0.1}, {"member": "Ta", "note": "[TaO(OH)₃(H₂O)₂] + NO₃⁻ + H⁺ ⇌ [Ta(NO₃)(OH)₄(H₂O)] + H₂O.", "ωB97M-V": 2.0, "PBE0-D3(BJ)": 4.4, "r²SCAN-D4": 4.4, "LC-ωPBE-D3(BJ)": 4.5}]}, {"quantity": "the product's shortest bond from the centre to that ligand, in Å", "methods_and_checks": ["B3LYP-D4 in C-PCM water, with no outer waters. Each species' form was chosen by ωB97M-V, allowing for outer waters, and so needn't be its lowest without them, or in another method."], "members": [{"member": "Nb", "note": "In [NbO(NO₃)(OH)₂(H₂O)₂].", "B3LYP-D4": 2.399}, {"member": "Mo", "note": "In [MoO(NO₃)(OH)₂(H₂O)₂].", "B3LYP-D4": 2.145}, {"member": "Ta", "note": "In [Ta(NO₃)(OH)₄(H₂O)].", "B3LYP-D4": 2.285}]}]}